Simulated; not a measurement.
{"formula": "BaMgGa", "space_group": "Pnma", "property": "Bader charges", "method": {"name": "r²SCAN, with Bader's analysis of the density", "program": "our DFT code", "known_error": "In our tests on over 100 crystals, our DFT code's and VASP's mean charges of an element differed by 0.01 e in the median, and by about 0.3 e at most, in perchlorates, where our DFT code's match a calculation with all the electrons."}, "notes": ["A Bader charge is not an oxidation state: in a salt it's usually smaller, and in an alloy it also counts how the atoms share the space.", "Our own script averages the atoms' charges, and gives any maximum of the density on a bond between two like atoms of a non-metal or metalloid to those atoms.", "Electrons between the atoms, as in an electride, count as an atom's unless the density has a maximum there."], "values": {"mean_charges_e": {"Ba": 1.06, "Mg": 1.15, "Ga": -2.21}, "mean_basin_volumes_Å3": {"Ba": 30.6, "Mg": 12.1, "Ga": 46.1}}, "structure": {"cell": {"a": 8.501, "b": 5.064, "c": 8.25}, "sites": [["Ba", "4c", 0.0085, 0.25, 0.1778], ["Mg", "4c", 0.151, 0.25, 0.5776], ["Ga", "4c", 0.3106, 0.25, 0.8961]], "relaxed_in": "r²SCAN", "starting_structure": "a calculated one from the Alexandria database"}, "ground_state": {"method": "r²SCAN", "program": "our DFT code", "energy_above_hull_meV_per_atom": 47, "magnetic_order": "none"}, "notes_on_the_results": {"notes": ["The remaining notes are on the crystal's structure and ground state.", "The crystal lies 47 meV per atom above another structure of this formula, one from OQMD in space group P4/nmm."]}, "run_times": {"this_property": ["Our DFT code, r²SCAN single point with Bader charges (12 atoms, 250 k-points): 13 s on 16 vCPUs (Intel Xeon)."]}}